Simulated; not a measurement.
{"formula": "V4CP2N", "space_group": "P-3m1", "property": "electric field gradients and quadrupole couplings", "method": {"name": "r²SCAN", "program": "dft", "known_error": "In our tests on 74 crystals, 83 quadrupole couplings of various elements lay typically 10% from the measured ones, and within 25% four times in five, though small ones can be far off."}, "notes": ["The gradients are for atoms at rest. Vzz is the tensor's principal value of largest size. A coupling is the size of eQVzz/h, for the isotope's tabulated quadrupole moment Q (Stone, IAEA, INDC(NDS)-0833, 2021). A site's number counts its element's sites in the structure's order."], "caution": "Some of these results are doubtful; see the notes after them.", "values": {"sites": {"V1": {"Vzz_1e21_V_per_m2": 1.0, "asymmetry": 0.0, "Vzz_axis": "along c", "isotope": "51V", "quadrupole_coupling_size_MHz": 1.25, "highest_NQR_line_MHz": 0.269}, "V2": {"Vzz_1e21_V_per_m2": 1.07, "asymmetry": 0.0, "Vzz_axis": "along c", "isotope": "51V", "quadrupole_coupling_size_MHz": 1.35, "highest_NQR_line_MHz": 0.289}, "C": {"Vzz_1e21_V_per_m2": 0.38, "asymmetry": 0.0}, "P": {"Vzz_1e21_V_per_m2": -3.73, "asymmetry": 0.0}, "N": {"Vzz_1e21_V_per_m2": 0.24, "asymmetry": 0.0, "isotope": "14N", "quadrupole_coupling_size_MHz": 0.12, "highest_NQR_line_MHz": 0.09}}}, "structure": {"cell": {"a": 3.06, "c": 10.815}, "sites": [["V", "2d", "1/3", "2/3", 0.0981], ["V", "2d", "1/3", "2/3", 0.4055], ["C", "1a", 0, 0, 0], ["P", "2d", "1/3", "2/3", 0.7488], ["N", "1b", 0, 0, 0.5]], "relaxed_in": "r²SCAN", "starting_structure": "a calculated one from the Open Quantum Materials Database"}, "ground_state": {"method": "r²SCAN", "program": "dft", "energy_above_hull_meV_per_atom": 78, "magnetic_order": "none"}, "notes_on_the_results": {"notes": ["By Löwdin's projections, V1's d orbitals hold 3.95 electrons, and dxy + dx²−y² − (dxz + dyz)/2 − dz² is +0.06, with z along the axis of Vzz; V2's d orbitals hold 3.94 electrons, and dxy + dx²−y² − (dxz + dyz)/2 − dz² is +0.03, with z along the axis of Vzz. These counts move charge from anions to cations, so they compare only between sites with like neighbours, and to about 0.03 electron. A positive imbalance makes Vzz more positive, but uneven p orbitals, which aren't counted, often outweigh it.", "At C, P and N, a coarser mesh of k-points may change the gradient by up to a quarter, or by 0.04 × 10²¹ V/m² where it is small."]}, "run_times": {"this_property": ["r²SCAN single point with electric field gradients (8 atoms, 5,832 k-points): 14 s on 16 vCPUs (AMD EPYC).", "r²SCAN single point with electric field gradients (8 atoms, 2,178 k-points): 26 s on 4 vCPUs (AMD EPYC).", "r²SCAN single point (8 atoms, 1,280 k-points): 15 s on 4 vCPUs (AMD EPYC).", "Together these used 6.5 vCPU-minutes."]}}